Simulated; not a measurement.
{"formula": "ZrCoRhIn", "space_group": "F-43m", "property": "orbital make-up of the electronic states", "method": {"name": "r²SCAN, with Löwdin's projections of the states", "program": "our DFT code", "known_error": "In our tests on 61 crystals, our DFT code and VASP agreed within 0.05 eV on a centre and 1 point on a share nine times in ten, but another choice of orbitals often changes a share by 10 to 60% of itself, and typically moves a centre by 0.1 eV, or by 0.3 for an early metal's d and 0.7 for a metal's p."}, "notes": ["Our DFT code projects the states on free atoms' orbitals, made orthogonal by Löwdin's method, and our own script averages over energy, so counts and shares are approximate.", "A shell's centre is the mean energy of the middle 80% of its filled states, over all its element's atoms, and its marks are the means around their 10% and 90% points. Its count includes its share of the bonds, so a formally empty shell has one too.", "Energies are from the Fermi level, and states are counted down to −12 eV, or −17 for Zr 4d, In 5s and In 5p. A shell may have gaps between its marks, so its centre is a mean and needn't be a level. Weight in a distant band can pull a mark far out, and the centre too.", "Densities of states are of both spins, and are converged to about 5%, except beside narrow peaks and in dips. Those at the Fermi level are averaged over about 0.1 eV, so beside a steep edge they take in its tail.", "The rest of the states lies in shells that aren't named, such as most elements' outer s, or in no orbital, as between the atoms. Most metals' empty p shells aren't projected on, so their neighbours' counts and shares take in part of that weight.", "These states are calculated without spin–orbit coupling, which would split In 5p.", "The remaining notes are on the crystal's structure and ground state.", "r²SCAN can give a metal moments that are too large, or that the real one lacks, and can choose the wrong order."], "values": {"filled_shells": {"Zr 4d": {"electrons_per_atom": 3.0, "centre_eV": -2.56, "lower_mark_eV": -5.3, "upper_mark_eV": -0.7}, "Co 3d": {"electrons_per_atom": 7.8, "centre_eV": -2.12, "lower_mark_eV": -3.6, "upper_mark_eV": -0.9}, "Rh 4d": {"electrons_per_atom": 8.3, "centre_eV": -2.73, "lower_mark_eV": -4.2, "upper_mark_eV": -1.3}, "In 5s": {"electrons_per_atom": 1.1, "centre_eV": -6.64, "lower_mark_eV": -8.0, "upper_mark_eV": -2.4}, "In 5p": {"electrons_per_atom": 2.5, "centre_eV": -3.09, "lower_mark_eV": -5.2, "upper_mark_eV": -0.7}}, "states_at_the_fermi_level_per_eV_per_atom": 0.31, "mean_states_per_eV_per_atom_in_ranges_from_the_fermi_level": {"−1.5 to 0 eV": 0.91, "−0.3 to 0 eV": 0.32, "0 to 0.3 eV": 0.32, "0 to 1.5 eV": 0.48}, "shares_at_the_fermi_level_percent": {"Zr 4d": 32, "Rh 4d": 23, "Co 3d": 18, "In 5p": 17, "In 5s": 1, "the rest": 9}, "states_at_the_fermi_level_per_eV_per_atom_of_its_element": {"Zr 4d": 0.39, "Co 3d": 0.22, "Rh 4d": 0.29, "In 5s": 0.017, "In 5p": 0.21}}, "structure": {"cell": {"a": 6.399}, "sites": [["Zr", "4a", 0, 0, 0], ["Co", "4c", 0.25, 0.25, 0.25], ["Rh", "4d", 0.75, 0.75, 0.75], ["In", "4b", 0.5, 0.5, 0.5]], "relaxed_in": "r²SCAN", "starting_structure": "a calculated one from the Open Quantum Materials Database"}, "ground_state": {"method": "r²SCAN", "program": "our DFT code", "energy_above_hull_meV_per_atom": 0, "magnetic_order": "antiferromagnetic"}, "notes_on_the_results": {"notes": ["Within 1.5 eV of the Fermi level the density of states, per eV and atom and averaged over about 0.1 eV, is highest (1.79) at −1.35 eV. Within 1.5 eV of the Fermi level it is lowest (0.28) at +0.85 eV."]}, "run_times": {"this_property": ["Our DFT code, r²SCAN single point with density of states (8 atoms, 384 k-points, 2,475-point k-mesh for the density of states, spin-polarised): 38 s on 16 vCPUs (AMD EPYC)."]}}